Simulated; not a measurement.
{"formula": "SrCu2BSe4", "space_group": "I-42m", "property": "optical response and colour of a metal", "method": {"name": "r²SCAN", "program": "dft", "known_error": "In our tests on 21 metals, its reflectance near 633 nm missed the measured one by 4 percentage points in the median, but by 19 to 28 in copper, TiN and AuAl₂, and in an earlier test by 38 in VN."}, "notes": ["The spectrum is that of independent particles, without local fields or spin–orbit coupling. The free electrons' damping isn't calculated, but taken as 0.1 eV. The transitions between bands are smeared by 0.1 eV, and their lifetimes, which would smooth peaks and dips, are left out.", "A reflectance is a flat surface's at normal incidence, and the colour is that of its mirror reflection in daylight. They and ε are means over polarisations. The film is free-standing and has that mean ε, and the sunlight is AM1.5G. The sphere is far smaller than the wavelength, and a value for a range is a mean over photon energy.", "r²SCAN puts the filled d bands of Cu too high, so any transitions from them begin too low, in a true metal by some tenths of an eV.", "The lowest plasmon is taken as the first energy at which ε₁ rises through zero with an ε₂ under 2, or under 5 if that zero is sharp. The strongest peak of energy loss can lie far higher. Over 8 eV ε₁ often grazes zero, so the plasmon can be many eV wide, and another zero could have counted. Its energy hasn't been tested against measurement."], "values": {"unscreened_plasma_energy_of_free_electrons_eV": 2.18, "least_unscreened_plasma_energy_over_polarisations_eV": 2.06, "polarisation_of_plasmon_and_onset": "none, as they are those of the mean ε", "lowest_plasmon_eV": 17.08, "interband_onset_eV": null, "reflectance_percent": {"450 nm": 23, "550 nm": 17, "633 nm": 15, "650 nm": 15}, "permittivity_at_633_nm": {"ε1": 4.5, "ε2": 1.8}, "interband_ε2": {"0.5 eV": 24, "0.75 eV": 12, "1 eV": 3.7, "1.25 eV": 3.1, "1.5 eV": 2.3, "2 eV": 1.6, "3 eV": 3.1, "5 eV": 5.9}, "colour_CIELAB": {"L*": 48, "a*": 1, "b*": -12, "C*": 12}, "sunlight_absorbed_by_an_opaque_piece_percent": 75, "daylight_through_a_10_nm_film_percent": 83, "width_of_hyperbolic_range_eV": 0.0, "absorption_of_a_small_sphere_in_water_um2_per_um3": {"400 to 700 nm": 4.1, "700 to 1350 nm": 12}, "mean_interband_ε2_from_800_to_2500_nm": 7.8}, "structure": {"cell": {"a": 6.426, "c": 7.892}, "sites": [["Sr", "2a", 0, 0, 0], ["Cu", "4d", 0, 0.5, 0.25], ["B", "2b", 0, 0, 0.5], ["Se", "8i", 0.1864, 0.1864, 0.3518]], "relaxed_in": "r²SCAN", "starting_structure": "a calculated one from the Alexandria database"}, "ground_state": {"method": "r²SCAN", "program": "dft", "energy_above_hull_meV_per_atom": 43, "magnetic_order": "none"}, "notes_on_the_results": {"notes": ["The free electrons' plasma energy is 2.18 eV (2.2 across c and 2.1 along c). The mean ε₁ first rises through zero at 1.13 eV, but with an ε₂ of 3.5 that is too damped to count as a plasmon. With such a loss a zero counts only if its width is under a fifth of its energy, and this one's width is 0.46 eV. The lowest zero that is sharp, or has little loss, is the plasmon at 17.08 eV. By axis, the lowest plasmons are: none under 8 eV (a zero at 1.12 eV is too damped) across c and 1.14 eV along c.", "Up to 8 eV, the mean ε₂ of the transitions between bands has local peaks of 24 at 0.5 eV and 8.8 at 5.7 eV. It is already over 1 at 0.3 eV, the lowest energy that is looked at, so no onset is given. But it falls under 1 higher up. Counting only energies below 5 eV, it stays there longest from 2.27 eV, and that stretch ends at 2.54 eV. A clear window, in which it stays under 1 just above the plasmon, is looked for only where the plasmon lies under 5 eV.", "Between 0.5 and 5 eV, a small sphere of it in water absorbs with its most prominent peak at 1.00 eV, where its cross-section for each volume is 23 μm² per μm³ and ε is −1.6 + 3.0i for the polarisation that absorbs most. The sphere's plasmon needs ε₁ near −3.5 and a small ε₂.", "From 7.32 eV to 7.77 eV, ε₁ is negative for one polarisation and positive for another. But to count as hyperbolic it has to be larger in size than ε₂ in both, and no such range is 0.05 eV wide. Within that stretch it comes nearest at 7.56 eV, where ε is −0.82 + 7.1i across c and 1.4 + 7.3i along c."]}, "run_times": {"this_property": ["r²SCAN single point with independent-particle optics (8 atoms, 7×7×7 k-mesh, 110 bands, k·p interpolation between the k-points): 58 s on 4 vCPUs (AMD EPYC)."]}}